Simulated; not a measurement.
{"formula": "Na2BiSbSe4", "space_group": "I-4m2", "property": "Bader charges", "method": {"name": "r²SCAN+rVV10, with Bader's analysis of the density", "program": "our DFT code", "known_error": "In our tests on over 100 crystals, our DFT code's and VASP's mean charges of an element differed by 0.01 e in the median, and by about 0.3 e at most, in perchlorates, where our DFT code's match a calculation with all the electrons."}, "notes": ["A Bader charge is not an oxidation state: in a salt it's usually smaller, and in an alloy it also counts how the atoms share the space.", "Our own script averages the atoms' charges, and gives any maximum of the density on a bond between two like atoms of a non-metal or metalloid to those atoms.", "The values leave out spin–orbit coupling.", "The remaining notes are on the crystal's structure and ground state.", "Without spin–orbit coupling, the gap in r²SCAN+rVV10 of a compound of Pb, Bi or Po can be far wider than the real one, as it is in PbTe and Bi₂Te₃.", "With spin–orbit coupling a gap in r²SCAN+rVV10 is usually too narrow, so it needn't be nearer the real one than the gap without."], "structure": {"cell": {"a": 5.815, "c": 11.959}, "sites": [["Na", "2a", 0, 0, 0], ["Na", "2c", 0, 0.5, 0.25], ["Bi", "2b", 0, 0, 0.5], ["Sb", "2d", 0, 0.5, 0.75], ["Se", "4e", 0, 0, 0.2549], ["Se", "4f", 0, 0.5, 0.5114]], "relaxed_in": "r²SCAN+rVV10", "starting_structure": "a calculated one from the Alexandria database"}, "values": {"mean_charges_e": {"Na": 0.85, "Bi": 1.17, "Sb": 1.0, "Se": -0.97}, "mean_basin_volumes_Å3": {"Na": 9.2, "Bi": 23.4, "Sb": 22.8, "Se": 34.4}}, "ground_state": {"method": "r²SCAN+rVV10", "program": "our DFT code", "energy_above_hull_meV_per_atom": 36, "magnetic_order": "none"}, "run_times": {"this_property": ["Our DFT code, r²SCAN+rVV10 single point with Bader charges (8 atoms, 200 k-points): 26 s on 4 vCPUs (Intel Xeon)."]}}